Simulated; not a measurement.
{"property": "capture of carriers at a defect's level", "host": "Hf₀.₅Zr₀.₅O₂ in hafnia's polar orthorhombic form, with Hf and Zr in alternate (001) planes", "formula": "HfZrO4", "space_group": "Pc", "defect": "Mg on a site of Hf next to a vacancy of O", "symbol": "Mg_Hf–v_O", "level": "(-1/-2)", "lies_on": "site 2 of O's 4 kinds (2 Hf and 1 Zr at a mean 2.11 Å in the crystal)", "method": "Every value is calculated by DFT, and not measured, in our plane-wave PAW DFT code. Each is under its method's name: the screened hybrid HSE06; DD-r²SCAN, which is r²SCAN with a share of 1/ε∞ = 0.205 of unscreened exact exchange; the middle-range hybrid HISS; or plain r²SCAN, whose gap is too narrow. The cell has 144 sites, on r²SCAN's lattice, with one mean-value k-point and smooth cutoffs centred on 510 eV (HSE06 and HISS) and 540 eV (DD-r²SCAN and r²SCAN). Each charge's start came from a search of many sites, shapes and spins in r²SCAN and HSE06, on an earlier build. HSE06 relaxed those starts. To find two states that a downhill path joins, one charge's structure is then given the other charge and relaxed. Each method relaxed both states at those spins, and followed each along the line through the minima, with closed shells kept unpolarised. Lower electronic states were searched for at both minima's structures, and not at the other points. The points take a looser SCF tolerance than the default, which moved a test's energy by under 0.2 meV. Where the carrier leaves its orbital on the defect, the difference of the two curves is extended as a straight line. Levels have Kumagai and Oba's correction (Phys. Rev. B 89, 195205), and count from that method's own band edges. The ions beyond the cell are added, as a second vibration that a point charge displaces, to the relaxation energies, Huang–Rhys factors, light, barriers and cross-sections. Cross-sections follow Alkauskas, Yan and Van de Walle (Phys. Rev. B 90, 075202), on each method's anharmonic curves. All take HSE06's electron–phonon coupling with the bands within 26 meV of the edge, uncorrected for the cell's charge, and a point charge's Sommerfeld factor at HSE06's harmonic mean mass. That analysis is by our own code. There is no spin–orbit coupling, dispersion term, vibrational entropy or narrowing of the gap by vibrations.", "lab_check": {"result": "This kind missed most of the marks that were set before it was compared with measurements. Only its levels passed. The figures are HSE06's, mostly for Si, Ge and GaN, and no gate oxide or silicon nitride was checked.", "levels": "Passed in HSE06 and DD-r²SCAN, and missed in the other two. 55 of 57 were found, and missed by 0.13 eV on average (10% of the gap), and by up to 0.67. DD-r²SCAN's missed by 0.13, HISS's by 0.18 and r²SCAN's by 0.28. Differences within a host missed by 0.14 eV, which is 90% of their mean size, though those over 0.2 eV had the right sign in 93% of pairs. The only three in oxides (Ga₂O₃ and ZnO) were all about 0.4 eV too shallow (34 to 71% of their depth). HSE06's gaps of GaN and AlN are 8% too narrow, and the other hybrids' 5 to 16% too wide. Oxides' gaps may be further off.", "relaxation_energies": "Missed. 20 were too large by 0.17 eV on average (53% of the measured mean), as an offset and not a factor, and the other hybrids' were larger still. In GaN about 0.07 eV of that comes from how the measured ones are defined. Changes within a host were good to 28%, and those over 0.1 eV had the right sign in 96% of pairs. Ten phonon energies were 37% too low, largely as they leave out the ions beyond the cell.", "light": "Missed. All 16 energies were too low, by 0.45 eV on average (17%; DD-r²SCAN's missed by 12% and HISS's by 11%) and by up to 1.3 in ZnO, though changes over 0.2 eV within a host all had the right sign. Ten widths in GaN were within 11% on average, but their order was unreliable.", "cross_sections": "Missed badly. 30 of 44 got a value. The 16 that release under three times their relaxation energy were off by a median factor of 10, and by up to 10⁵. The other 14 were off by a median factor of about 6,000, and by up to 10¹⁰ or more, nearly all too low, as were all 7 at attractive centres.", "barriers": "Missed. The cross-sections' own had a value for only 11, which missed by 0.02 eV on average, or as much as their size. Of the 16 classical barriers on the curves, 8 were under 0.1 eV, and the rest were 0.12 to 2.3 eV. So a high barrier or a small cross-section here doesn't show that the real capture is slow."}, "known_error": "A random sample, of 69 levels of 25 defects, was repeated in HSE06 in a cell about twice as large, at one k-point. In gaps over 2 eV the levels moved by 0.3% of the gap on average, the relaxation energies by 1.5% of their mean and the barriers by 5% of theirs. In narrower gaps those were 1.3%, 7% and 27%, the last mostly in a few cases. Cross-sections typically moved under twofold, but at worst by over 10⁵ (in Ge). By the later, fuller set of those repeats, about one in nine distances between the minima, and one in seven Huang–Rhys factors, moved by 10% or more. Searching 26 crossings in all coordinates changed their barriers by about 20% of their mean, and lowered 5 by over 0.1 eV. In a small cell, VASP's HSE06 repeated 172 sums of the two relaxation energies to 0.3% of their mean in the wider gaps, and to 0.5% in the narrower. In one more it ended in another electronic state, and was 55% higher. A barrier that rests on an extended curve is rough. Searching 61 defects again, with three times the random moves, found a lower state at 7 of their 183 stable charges (4%).", "definitions": "Q is the mass-weighted distance along the straight line from the higher charge's minimum (x = 0) to the lower's (x = 1). A charge's relaxation energy is its energy at the other's structure above its own minimum. Its phonon energy is from the cell's curvature along Q about that minimum, and its Huang–Rhys factor counts the phonons in its relaxation. A barrier on the curves is the least classical energy at which the two states meet, with the carrier at its band's edge. Tunnelling or a crossing off the line can make a real activation energy far lower, and a repulsive centre's field adds to it. Marcus's is (released − λ)²/4λ, for the mean relaxation energy λ, where the two are within twofold. A capture is inverted if it releases more than the final charge's relaxation energy. Light's energies are vertical ones, between the level and that band's edge. They're given where they lie in the gap and both charges keep the carrier on the defect, and don't show that it glows. A width is at half height, for a Gaussian. It takes one vibration along the line for all those in the cell, and so is narrower than they would give wherever soft and stiff ones both take part. A cross-section is for direct capture by many phonons alone, into one final structure, and is the coefficient over √(3kT/m), with the density-of-states mass. It leaves out capture through excited or hydrogen-like states, other vibrations, Auger capture and light, so a real one can be far larger. The carrier is taken to be in its band, though many oxides trap holes by themselves. A host's atom between the sites, with an empty site beside it, has sometimes just swung aside by about 1 Å, with its bonds whole. A small v is a vacancy.", "notes_with_values_in_HSE06_unless_they_name_another_method": ["In this host HSE06 traps a hole with no defect, about 0.35 eV from its band's edge. So a defect binds one only by as much as its level is deeper than that.", "Some of these results are doubtful; see the notes after them."], "band_gap_eV": {"HSE06": 5.62, "DD-r²SCAN": 6.33, "HISS": 6.49, "r²SCAN": 4.47}, "level_above_valence_band_eV": {"HSE06": 4.79, "DD-r²SCAN": 5.24, "HISS": 5.49, "r²SCAN": 4.01}, "distance_between_the_minima_u½Å": {"HSE06": 2.5, "DD-r²SCAN": 2.49, "HISS": 2.55, "r²SCAN": 2.28}, "longest_move_of_an_atom_Å": {"HSE06": 0.17, "DD-r²SCAN": 0.15, "HISS": 0.16, "r²SCAN": 0.15}, "part_of_each_relaxation_energy_from_ions_beyond_the_cell_eV": 0.29, "states": [{"charge": -1, "net_spin_μB": 1, "structure_in_HSE06": "One Mg lies on a 7-fold site of Hf, with 6 O at 2.09 to 2.49 Å. A 3-fold site of O is empty, 2.23 Å from the Mg.", "relaxation_energy_eV": {"HSE06": 0.97, "DD-r²SCAN": 0.98, "HISS": 1.05, "r²SCAN": 0.86}, "phonon_energy_meV": {"HSE06": 30, "DD-r²SCAN": 31, "HISS": 32, "r²SCAN": 30}, "Huang_Rhys_factor": {"HSE06": 26.0, "DD-r²SCAN": 26.0, "HISS": 28.0, "r²SCAN": 22.0}}, {"charge": -2, "net_spin_μB": 0, "structure_in_HSE06": "One Mg lies on a 7-fold site of Hf, with 6 O at 2.11 to 2.55 Å. A 3-fold site of O is empty, 2.06 Å from the Mg.", "relaxation_energy_eV": {"HSE06": 0.84, "DD-r²SCAN": 0.87, "HISS": 0.92, "r²SCAN": 0.72}, "phonon_energy_meV": {"HSE06": 28, "DD-r²SCAN": 29, "HISS": 30, "r²SCAN": 28}, "Huang_Rhys_factor": {"HSE06": 23.0, "DD-r²SCAN": 24.0, "HISS": 25.0, "r²SCAN": 19.0}}], "electron_capture": {"reaction": "Mg_Hf–v_O(-1) + e⁻ → Mg_Hf–v_O(-2)", "centre": "repulsive", "energy_released_eV": {"HSE06": 0.83, "DD-r²SCAN": 1.1, "HISS": 1.0, "r²SCAN": 0.45}, "barrier_on_the_curves_eV": {"HSE06": 0.0, "DD-r²SCAN": 0.02, "HISS": 0.0, "r²SCAN": 0.03}, "Marcus's_barrier_eV": {"HSE06": 0.0, "DD-r²SCAN": 0.01, "HISS": 0.0, "r²SCAN": 0.04}, "emitted_light_eV": {"DD-r²SCAN": 0.23, "HISS": 0.08}, "absorbed_light_that_frees_the_carrier_eV": {"HSE06": 1.8, "DD-r²SCAN": 2.08, "HISS": 2.05, "r²SCAN": 1.31}, "direct_multiphonon_cross_section_at_300_K_cm²": {"HSE06": 3.1e-16, "DD-r²SCAN": 2e-16, "HISS": 3.1e-16, "r²SCAN": 9.6e-17}, "its_range_among_the_hybrids_in_decades": 0.2, "in_HSE06": {"coupling_eV_per_u½Å": 0.032, "coupling_taken_at": "Mg_Hf–v_O(-2)", "Sommerfeld_factor_at_300_K": 0.015, "coefficient_at_300_K_cm³_per_s": 2.7e-09, "cross_section_cm²": {"150 K": 1e-16, "450 K": 4.7e-16}, "its_activation_energy_near_300_K_eV": 0.03}}, "hole_capture": {"reaction": "Mg_Hf–v_O(-2) + h⁺ → Mg_Hf–v_O(-1)", "centre": "attractive", "energy_released_eV": {"HSE06": 4.79, "DD-r²SCAN": 5.24, "HISS": 5.49, "r²SCAN": 4.01}, "barrier_on_the_curves_eV": {"HSE06": "over 2.5", "DD-r²SCAN": "over 2.5", "HISS": "over 2.5", "r²SCAN": "over 2.5"}, "Marcus's_barrier_eV": {"HSE06": "over 2.5", "DD-r²SCAN": "over 2.5", "HISS": "over 2.5", "r²SCAN": "over 2.5"}, "emitted_light_eV": {"HSE06": 3.82, "DD-r²SCAN": 4.25, "HISS": 4.44, "r²SCAN": 3.16}, "its_width_at_0_K_eV": {"HSE06": 0.5, "DD-r²SCAN": 0.51, "HISS": 0.52, "r²SCAN": 0.48}, "absorbed_light_that_frees_the_carrier_eV": {"DD-r²SCAN": 6.1, "HISS": 6.42}, "doubts_on_the_cross_section": "In HSE06 the capture releases over three times its relaxation energy, where one vibration gives far too little, and other routes usually take over. An attractive centre often captures much faster through its hydrogen-like states.", "direct_multiphonon_cross_section_at_300_K_cm²": {"HSE06": "under 1e-24", "DD-r²SCAN": "under 1e-24", "HISS": "under 1e-24", "r²SCAN": "under 1e-24"}, "in_HSE06": {"coupling_eV_per_u½Å": 0.0063, "coupling_taken_at": "Mg_Hf–v_O(-1)", "Sommerfeld_factor_at_300_K": 18.0}}, "agreement_between_methods": {"the_level_lies": {"in the gap's upper half": "HSE06, DD-r²SCAN, HISS and r²SCAN"}, "the_lower_barrier_on_the_curves_is": {"the electron's": "HSE06, DD-r²SCAN, HISS and r²SCAN"}, "the_electron's_capture_is": {"not inverted": "HSE06 and r²SCAN", "inverted": "DD-r²SCAN and HISS"}, "the_hole's_capture_is": {"inverted": "HSE06, DD-r²SCAN, HISS and r²SCAN"}, "range_of_λ_among_the_hybrids_as_percent_of_its_mean": 8}, "atoms_in_HSE06": {"orbital_that_takes_the_carrier": "By Löwdin's projections at x = 0.5 and one k-point, which can make like atoms differ, it has 34% on Zr1 (mostly d), 24% on Hf1 (mostly d) and 7% on Mg1 (mostly s), and 4% on the half of the atoms that is furthest from the defect.", "bonds_and_near_distances_that_change_most_Å_from_-1_to_-2": ["Hf1–Mg1 4.017 → 3.763", "Zr1–Mg1 3.967 → 3.716", "Zr1–Hf1 3.581 → 3.389", "O12–Zr1 2.232 → 2.399", "O2–Mg1 2.097 → 2.219", "O5–Mg1 2.183 → 2.294", "Hf1–O11 2.051 → 2.135", "Zr1–O10 2.112 → 2.177", "O7–Mg1 2.493 → 2.549"], "shortest_distances_between_a_vacancy's_neighbours_Å": ["Zr–Hf 3.58 → 3.39 (3.43 in the perfect crystal)", "Zr–Mg 3.97 → 3.72 (3.72 in the perfect crystal)", "Hf–Mg 4.02 → 3.76 (3.77 in the perfect crystal)"], "columns": "atom | place at x = 0, in Å from the defect's middle | move to x = 1, in Å | moments at x = 0 and 1, in μB | Bader charges likewise", "nearest_atoms": ["Mg1 | 0.51 -0.89 0.43 | -0.08 0.15 -0.03 | 0.09 0.00 | 1.75 1.73", "O1 | -1.01 -1.80 1.54 | -0.02 0.02 -0.01 | 0.00 0.00 | -1.41 -1.41", "O2 | 1.67 -2.19 1.60 | -0.02 0.02 -0.02 | 0.00 0.00 | -1.41 -1.40", "O3 | 0.93 0.21 2.19 | 0.00 0.00 0.04 | 0.01 0.00 | -1.40 -1.40", "O4 | 2.02 0.28 -0.50 | 0.05 0.01 -0.01 | 0.03 0.00 | -1.44 -1.43", "O5 | 1.49 -2.22 -0.99 | -0.01 0.01 -0.01 | 0.00 0.00 | -1.42 -1.41", "Zr1 | 0.07 1.93 -2.32 | -0.05 -0.07 0.10 | 0.32 0.00 | 2.38 2.09", "Hf1 | -2.33 1.95 0.33 | 0.08 -0.05 -0.03 | 0.22 0.00 | 2.56 2.29", "O6 | -1.23 3.15 -0.99 | -0.01 0.09 0.00 | 0.04 0.00 | -1.45 -1.42", "O7 | -1.26 -1.85 -1.05 | -0.04 -0.07 -0.01 | 0.02 0.00 | -1.40 -1.39", "O8 | -3.08 0.23 -0.44 | -0.04 -0.01 0.03 | 0.02 0.00 | -1.40 -1.40", "O9 | -1.72 0.90 2.05 | -0.03 0.02 0.05 | 0.02 0.00 | -1.39 -1.39", "Zr2 | 0.05 1.87 2.81 | -0.01 0.01 -0.02 | 0.03 0.00 | 2.72 2.70", "O10 | -0.99 3.29 -3.54 | 0.00 -0.02 0.01 | 0.01 0.00 | -1.38 -1.39", "O11 | -3.65 2.92 1.56 | 0.00 -0.01 -0.01 | 0.01 0.00 | -1.38 -1.38", "O12 | 1.66 2.92 -3.54 | 0.03 0.03 -0.01 | 0.01 0.00 | -1.39 -1.39"]}, "curves_in_HSE06": {"columns": "x | Q in u½Å | the cell's energy in eV above its own minimum, of Mg_Hf–v_O(-1) | of Mg_Hf–v_O(-2). Brackets mark a point that the curve leaves out, as one charge's electrons are changing their state there or before it, and a dash one that wasn't obtained.", "points": ["-1.99 | -4.99 | (2.325) | –", "-1.41 | -3.53 | 1.378 | (2.443)", "-0.92 | -2.31 | 0.601 | (1.784)", "-0.45 | -1.13 | 0.142 | 1.111", "0.00 | 0.00 | 0.000 | 0.557", "0.25 | 0.63 | 0.044 | 0.320", "0.50 | 1.25 | 0.173 | 0.145", "0.75 | 1.88 | 0.388 | 0.037", "1.00 | 2.50 | 0.688 | 0.000", "1.49 | 3.73 | 1.518 | 0.147", "1.98 | 4.96 | 2.678 | 0.610", "2.47 | 6.19 | 4.164 | 1.409", "2.98 | 7.46 | 6.036 | 2.610"]}, "host_crystal": {"primitive_cell_Å": ["0.0000 5.0511 0.0000", "-0.0077 0.0000 5.0781", "5.2654 0.0000 -0.0080"], "supercell_matrix": [[-2, 1, -1], [1, -2, -1], [-1, -2, 1]], "nearest_image_Å": 12.5, "means_over_directions_in_r²SCAN": {"optical_permittivity": 4.88, "static_permittivity": 23.6, "mean_longitudinal_optical_phonon_meV": 83}, "masses_of_one_band_and_valley_in_HSE06": {"electron": {"density_of_states": 1.8, "harmonic_mean": 1.8}, "hole": {"density_of_states": 2.5, "harmonic_mean": 1.7}}}, "notes_on_the_results": {"notes_with_values_in_HSE06_unless_they_name_another_method": ["This Mg_Hf–v_O(-2) lies 0.25 eV above the lowest that was found at that charge, which lies on site 3 of O's 4 kinds (2 Hf and 2 Zr at a mean 2.19 Å in the crystal). The level between the two charges' lowest states, which needs a change of site, is at 4.55 eV from the valence band's edge."]}, "run_times": ["HSE06 relaxation and search for lower electronic states in our DFT code, 4 runs (143 atoms): 28 to 48 s each on one H100.", "HSE06 in our DFT code: both charges' relaxations, the points of both curves, and the searches for lower electronic states (143 atoms): 215 s on one H100.", "HSE06 relaxation of the perfect supercell, and band edges in the primitive cell, in our DFT code (144 atoms): 24 s on one H200.", "HSE06 electron–phonon couplings with the band edges in our DFT code (143 atoms): 132 s on one H100.", "DD-r²SCAN in our DFT code: both charges' relaxations, the points of both curves, and the searches for lower electronic states (143 atoms): 341 s on one H100.", "DD-r²SCAN relaxation of the perfect supercell, and band edges in the primitive cell, in our DFT code (144 atoms): 24 s on one H200.", "HISS in our DFT code: both charges' relaxations, the points of both curves, and the searches for lower electronic states (143 atoms): 293 s on one H100.", "HISS relaxation of the perfect supercell, and band edges in the primitive cell, in our DFT code (144 atoms): 34 s on one H200.", "r²SCAN in our DFT code: both charges' relaxations, the points of both curves, and the searches for lower electronic states (143 atoms): 1,074 s on 32 vCPUs (Intel Xeon 6975P-C).", "r²SCAN relaxation of the perfect supercell, and band edges in the primitive cell, in our DFT code (144 atoms): 17 s on 32 vCPUs (AMD EPYC)."]}